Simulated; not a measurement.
{"step": "SiH2CH3* → CH3* + SiH2*", "face": "MnP-type RhSi(011)", "about": "Part of a network of reactions for the thermal atomic layer deposition of RhSi on itself. The slab was cut from the crystal at rev-vdW-DF2's lattice (a = 5.570, b = 3.107, c = 6.393 Å), and is 7.0 Å thick, with its lowest 50% of atoms held and Si outermost. In rev-vdW-DF2 it had the lowest surface energy of 38 endings of 9 low-index faces that aren't polar, each in its smallest cell, at chemical potentials midway between those of the film's equilibria with its two neighbouring solids. In rev-vdW-DF2's tests of this slab with Cl, CO and an adatom, a finer k-mesh than the energies' moved an energy of adsorption by up to 0.02 eV (1.2%), and more held layers by 0.05 eV (3.8%), where the percentages are of those energies' mean size. The film is taken to be this form of the crystal, though it may grow in another, or be amorphous.", "method": "Plane-wave PAW DFT in our DFT code. rev-vdW-DF2 made the structures and vibrations, from starts that learned potentials proposed, and r²SCAN+rVV10, optB88-vdW and RPBE are single points on those structures. optB88-vdW is close kin to rev-vdW-DF2, so their agreement shows little, and RPBE has no dispersion, so it binds large fragments too weakly. A star marks what is adsorbed. Each fragment is alone in its cell on a clean face, where a film that grows is crowded and rough. Energies are electronic, with no zero-point energy unless they say so. The slab is Rh48Si48, with its lowest 48 atoms held, in a cell of 1.58 nm² by 25 Å, with a dipole correction. Its k-mesh is 2×2 shifted for structures and 2×2 shifted for energies, which are extrapolated from a Gaussian smearing of 0.2 eV. Each energy had a search for lower electronic states. rev-vdW-DF2's also tested for a magnet, and the other methods have spin only where it found one. Wavenumbers are with the slab held still, so by the reduced mass the stretch of a bond to one of its atoms is too low, by up to about half where that atom is much the lighter. Reactants and products are each at their lowest found, and apart, from runs that aren't among those timed here. Atoms count as bonded within 1.22 times the sum of their covalent radii plus 0.1 Å, and hollows of different stacking aren't told apart.", "search": "The learned potential PET-MAD began 18 scans and 40 guesses with the bonds half made, and refined the lowest, which it also tried at 24 other places. Another learned potential climbed from 32 copies of the lowest tops. DFT tried 4 of the lowest paths, and a lower one may exist. Moves between sites and conformers are taken to be faster than the step. One calculator jumped between all these structures, which is the likely cause of any warning on its trajectory's energy.", "known_errors": ["Against 15 barriers of small molecules on Ru, Rh, Ir and NiAl, derived from measurements (three are those of functionals that match molecular beams, one of them RPBE), the mean absolute error was 0.41 eV (46% of the mean size) in rev-vdW-DF2, 0.50 (55%) in r²SCAN+rVV10, 0.35 (39%) in optB88-vdW and 0.16 (18%) in RPBE. On average rev-vdW-DF2 put the 7 from the gas 0.56 eV (77%) too low, the 5 splittings on the surface 0.29 eV (31%) too low and the 3 recombinations 0.28 eV (22%) too high. In rev-vdW-DF2, 29 differences between them of over 0.2 eV (0.87 on average) were 58% off, and 86% had the right sign. So rev-vdW-DF2 missed our pass mark (0.2 eV and 25%, with differences under 50% off and 85% right in sign). RPBE met it. Trends between faces are barely tested. No measured case had a halogen, a precursor or a large ligand, or was on Mo or a silicide.", "A random 162 steps were searched again on PET-MAD alone, about three times as hard and from another seed. In rev-vdW-DF2 its top was over 0.1 eV lower (about 14% of a typical barrier) in 24, and that much higher in 11. Only 10 of the lower ones were converged saddles that lead to the products, and those were at most 0.5 eV lower.", "As a test of the program alone, VASP made r²SCAN+rVV10 single points on the same structures for 1099 steps of smaller fragments without spin. Its barriers differed from our DFT code's by a mean 0.004 eV (0.6% of their mean size), and by at most 0.03."], "outcome": "The top is a saddle that was converged on DFT's forces, with a negative curvature along its mode. DFT relaxations from its two sides gave the structures before and after it. Those could stop at 0.05 eV/Å, so either may be a shelf and no true minimum.", "top_above_the_reactants_eV": {"rev-vdW-DF2": 0.8, "r²SCAN+rVV10": 0.8, "optB88-vdW": 0.82, "RPBE": 0.85, "range": "0.05 eV, 6% of their mean size (0.02 eV without RPBE)"}, "reaction_energy_eV": {"rev-vdW-DF2": -0.09, "r²SCAN+rVV10": -0.1, "optB88-vdW": -0.14, "RPBE": -0.1, "range": "0.05 eV, 47% of their mean size (0.05 eV without RPBE)", "signs": "agree"}, "rates": {"about": "By transition-state theory, at kT/h over the highest in free energy of the top and the two sides, with no tunnelling, diffusion or count of equivalent paths. Where two fragments meet, a constant is per site, and is to be multiplied by both coverages. The adsorbate's atoms vibrate harmonically on a rigid slab, with imaginary modes and those under 50 cm⁻¹ raised to that, which understates the entropy of what is loosely bound.", "°C": [200, 300, 400], "forward": {"rev-vdW-DF2_zero_point_change_to_the_top_eV": -0.05, "rev-vdW-DF2_prefactor_over_the_top_at_300_°C_per_s": "3.9e+12", "log10_rate_constant_per_s": {"rev-vdW-DF2": [4.5, 6.0, 7.0], "r²SCAN+rVV10": [4.5, 6.0, 7.0], "optB88-vdW": [4.3, 5.8, 6.8], "RPBE": [4.0, 5.5, 6.6], "range": [0.5, 0.5, 0.4], "range_without_RPBE": [0.2, 0.2, 0.2]}}, "backward": {"rev-vdW-DF2_zero_point_change_to_the_top_eV": -0.03, "rev-vdW-DF2_prefactor_over_the_top_at_300_°C_per_s": "1.1e+12", "log10_rate_constant_per_s": {"rev-vdW-DF2": [2.9, 4.5, 5.6], "r²SCAN+rVV10": [2.8, 4.4, 5.6], "optB88-vdW": [2.1, 3.9, 5.1], "RPBE": [2.3, 4.0, 5.2], "range": [0.8, 0.6, 0.5], "range_without_RPBE": [0.8, 0.6, 0.5]}}}, "in_rev-vdW-DF2": {"apart": {"SiH2CH3*": "Si to 2 Rh; H to 1 Rh", "CH3*": "C to 1 Si", "SiH2*": "Si to 2 Rh"}, "along_the_path": {"before": {"eV_against_the_top_on_the_structures_mesh": -0.69, "parting_C1–Si5_Å": 1.89, "bonded": "Si to 2 Rh; H to 1 Rh"}, "top": {"eV_against_the_top_on_the_structures_mesh": 0.0, "parting_C1–Si5_Å": 2.27, "bonded": "C to 1 Si; Si to 2 Rh and 1 Si"}, "after": {"eV_against_the_top_on_the_structures_mesh": -0.86, "parting_C1–Si5_Å": 3.55, "bonded": "C to 1 Si; Si to 2 Rh"}}, "at_the_top": {"bonds_to_the_slab_Å": {"C1–Si(s)": [2.08], "Si5–Rh(s)": [2.28, 2.55], "Si5–Si(s)": [2.68]}, "own_bonds_Å": {"C1–H2": 1.11, "C1–H3": 1.1, "C1–H4": 1.11, "C1–Si5": 2.27, "Si5–H6": 1.54, "Si5–H7": 1.49}, "bader_charge_e": 0.07, "bader_charges_e": {"C1": -0.78, "H2": 0.05, "H3": 0.06, "H4": 0.07, "Si5": 1.9, "H6": -0.59, "H7": -0.64}, "work_function_eV": {"clean": 4.84, "with_it": 4.42}, "d_band_centre_of_the_bonded_atoms_when_clean_eV": -2.06, "largest_move_of_a_slab_atom_Å": 0.2, "wavenumbers_cm-1": "218i 111 139 176 186 304 371 420 518 620 699 736 855 1204 1363 1379 1876 2131 2888 2917 3041", "structure_Å": "C1 0.00 0.00 2.19; H2 0.46 0.59 3.01; H3 0.16 -1.07 2.36; H4 -1.07 0.22 2.37; Si5 1.94 0.79 1.31; H6 2.62 -0.56 1.63; H7 2.28 1.71 2.44; Si(s) -0.46 0.37 0.19; Rh(s) 1.47 1.56 -0.78; Rh(s) 3.49 -0.35 -0.37"}}, "run_times": ["a search for a fragment's poses with the learned potential PET-MAD (103 atoms): 192 s on 16 vCPUs (AMD EPYC).", "a search for a step's saddles with the learned potential PET-MAD (103 atoms): 925 s on 16 vCPUs (Intel Xeon).", "rev-vdW-DF2 search for a saddle and its ends in our DFT code, with the learned potential PET-MAD choosing the steps, 2 runs (103 atoms): 552 to 1,050 s each on 16 vCPUs (AMD EPYC).", "rev-vdW-DF2 relaxation of a slab in our DFT code (96 atoms): 34 s on 16 vCPUs (AMD EPYC).", "rev-vdW-DF2 single point on a slab in our DFT code, with a search for lower electronic states, 3 runs (96 to 103 atoms): 30 to 213 s each on 16 vCPUs (AMD EPYC).", "r²SCAN+rVV10 single point on a slab in our DFT code, with a search for lower electronic states, 2 runs (96 to 103 atoms): 138 to 146 s each on 16 vCPUs (AMD EPYC).", "optB88-vdW single point on a slab in our DFT code, with a search for lower electronic states, 2 runs (96 to 103 atoms): 26 to 65 s each on 16 vCPUs (AMD EPYC, Intel Xeon).", "RPBE single point on a slab in our DFT code, with a search for lower electronic states, 2 runs (96 to 103 atoms): 19 to 37 s each on 16 vCPUs (AMD EPYC).", "searches for saddles and their ends with a learned potential, and not DFT (103 atoms): 23 s on one shared H100.", "rev-vdW-DF2 force constants of an adsorbate by finite differences in our DFT code, 2 runs (103 atoms): 321 to 833 s each on 16 vCPUs (Intel Xeon)."]}